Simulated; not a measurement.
{"material": "amorphous SiO₂/largely crystalline HfO₂ with an oxide layer of 50% Gd and 50% Tm", "family": "dipole layers between amorphous silica and largely crystalline hafnia", "design": {"dopant": "Tm", "codopant": "Gd", "share": 50}, "added_cations_1e14_per_cm2": {"Gd": 3.63, "Tm": 3.63}, "method": "Learned potentials made this structure. NEP89 quenched the two films, and PET-MAD relaxed them, and then, with every mass set to 25 u, melted the middle of the stack at 5000 K, held it at 3200 K for 4.5 ps, cooled it to 1400 K in 9 ps and then to 100 K, and relaxed it. r²SCAN in VASP at 420 eV (PAW, Γ point, dipole correction) then relaxed it for up to 12 steps, towards 0.12 eV/Å. Atoms tagged 0 stayed where the potentials put them, and those tagged 2 moved as one body. A threshold shift is the vacuum step of a blank, which is the same stack with a layer of HfO₂, less this stack's. The learned potential is poor for open 4f shells, so it melted Y in place of Gd, and only the DFT relaxation tells the two apart. There Gd is trivalent, with its 4f electrons held in the core, so their levels are left out of the gap. The learned potential is poor for open 4f shells, so it melted Lu in place of Tm, and only the DFT relaxation tells the two apart. There Tm is trivalent, with its 4f electrons held in the core, so their levels are left out of the gap. Our DFT code has no PAW file of Eu, Gd or Yb with 4f in the core, so VASP calculated these cells. The undoped ones are our DFT code's.", "check_against_measurements": "This method missed its check: for six elements, differences between mean shifts were 0.32 V off, where 0.25 was allowed and predicting no change gives 0.44. That supports a large change's direction, and not its size. The other quantities are unchecked. Measured with Gd alone, in other stacks: about −0.35 V from a cap of unknown dose, though +0.11 V without the gate's silicon overlayer (Caraveo-Frescas et al., Applied Physics Letters, 2012). No measured shift was compared for Tm.", "limits": "There is no silicon channel, gate metal or fixed charge, and the layer was put at the interface by hand. The potentials have no explicit long-range electrostatics. PET-MAD's energies favour large dipoles more than r²SCAN's do, so it probably exaggerates differences between layers. The slab's free faces can set its gap. The melt's height is fixed by an assumed volume for each oxide, which the added thickness mostly repeats.", "note": "This is one small glass. Its step scatters from glass to glass by 0.6 to 1.2 V, depending on the layer, so only the mean of many is a prediction. A state's shares are of its weight inside VASP's PAW spheres, and another division would give other shares.", "caution": "Some of these results are doubtful; see the notes after them.", "zero_of_the_shifts": "The blank only adds HfO₂ to HfO₂, which should shift nothing, yet its vacuum step lies 0.26 ± 0.05 V from that of the stack with no layer, for an unknown cause. So the zero of these shifts is unsure by about that much, and those from the blank were mostly more negative than the measured ones.", "threshold_shift_of_all_cells_V": {"mean": -0.281, "standard_error": 0.082, "cells": 128, "mean_from_the_stack_with_no_layer": -0.016}, "r2SCAN": {"vacuum_step_hafnia_less_silica_eV": -1.809, "slab_gap_eV": 4.171, "highest_filled_state_shares": {"O": 0.95, "Si": 0.01, "Hf": 0.01, "Tm": 0.01, "Gd": 0.02}, "lowest_empty_state_shares": {"O": 0.15, "Si": 0.0, "Hf": 0.85, "Tm": 0.0, "Gd": 0.0}, "threshold_shift_V": -0.02, "largest_force_left_eV_per_angstrom": 0.144, "dopants": {"Gd": {"effective_coordination_number": 4.94, "oxygen_bond_angstrom": 2.284, "share_of_its_oxygens_on_Si": 0.67, "share_of_its_oxygens_on_Hf": 0.28}, "Tm": {"effective_coordination_number": 5.13, "oxygen_bond_angstrom": 2.208, "share_of_its_oxygens_on_Si": 0.44, "share_of_its_oxygens_on_Hf": 0.61}}, "Si_O_Si_bridges": 40, "oxygens_on_one_Si": 16, "O_O_bonds": 0}, "structure_from_the_learned_potentials": {"cell_angstrom": [10.5, 10.5, 29.0], "elements": "O O Si O O Si O O O O Si Si O Si O O Si Si Si O Si O O O Si Si O O O O Si Si O O O O Si O O O O O Si O Si Si O Si O O O O Si O O O O O O O O Si O Si Si Si O O Si O O O O O Hf O O O O O O Hf Hf Hf Hf O Hf Hf O O O O O O O Hf O Hf O O O O O O Hf O Hf Hf O O Hf O Hf O O O O O Hf Hf Hf O O Hf O O O Hf O O O Hf Hf O O Hf O O O O Hf Hf O O O Tm O Gd Gd O O Tm Gd O O Gd O O O Tm O Tm O O", "tags": "10011100110111100111001010010100011010000001010000110001011001111111010121122121211112211111222221211221122211222122111111112222111221221211222211111111111111111111", "positions_angstrom": [[1.408, 5.553, 11.857], [4.109, 6.675, 7.339], [1.584, 4.051, 7.862], [1.848, 8.399, 14.115], [5.388, 5.013, 13.818], [0.871, 4.999, 13.342], [2.352, 7.379, 5.586], [8.678, 5.124, 7.479], [3.455, 1.807, 10.055], [8.211, 3.846, 9.464], [1.629, 8.667, 6.306], [6.336, 5.966, 12.849], [3.813, 9.53, 12.932], [2.107, 8.331, 9.493], [9.234, 2.708, 16.432], [1.655, 8.47, 7.932], [7.398, 9.168, 8.395], [5.255, 8.783, 13.089], [1.288, 0.729, 15.819], [4.642, 2.345, 12.332], [3.836, 0.393, 6.164], [2.869, 3.189, 7.394], [5.404, 7.276, 12.478], [0.127, 3.354, 7.698], [2.376, 5.352, 10.524], [7.943, 5.652, 6.115], [7.91, 9.407, 5.295], [0.812, 8.444, 10.397], [6.96, 10.434, 7.475], [2.758, 6.83, 9.928], [5.672, 6.67, 7.759], [6.789, 10.482, 5.854], [5.194, 10.15, 5.614], [3.217, 9.546, 9.728], [6.209, 9.769, 12.189], [5.534, 3.272, 6.52], [2.355, 9.861, 13.579], [0.074, 8.82, 5.818], [6.182, 8.06, 8.454], [6.534, 6.389, 6.427], [7.602, 4.289, 5.243], [2.514, 9.981, 5.912], [3.943, 3.288, 6.164], [5.554, 0.343, 9.935], [9.007, 8.393, 6.021], [6.832, 0.013, 10.879], [3.984, 0.674, 7.769], [2.973, 6.073, 6.333], [8.116, 2.613, 7.146], [3.692, 1.853, 5.41], [7.131, 3.364, 14.676], [1.592, 4.447, 9.436], [9.042, 3.619, 7.993], [3.614, 4.779, 5.51], [7.008, 1.477, 5.21], [3.611, 4.41, 10.978], [8.846, 6.849, 5.468], [10.339, 3.766, 13.458], [6.772, 5.261, 11.39], [8.65, 8.45, 7.619], [5.913, 5.393, 8.727], [4.018, 0.428, 9.375], [4.774, 3.102, 15.736], [5.841, 4.249, 15.206], [4.325, 2.934, 10.883], [6.715, 4.489, 9.902], [2.514, 0.487, 14.753], [5.736, 3.214, 10.098], [7.038, 2.917, 5.98], [7.79, 9.621, 9.903], [1.665, 5.462, 7.084], [7.71, 1.147, 11.68], [0.448, 5.995, 23.784], [9.147, 7.586, 18.286], [2.678, 4.245, 19.647], [8.088, 7.736, 21.775], [5.368, 0.741, 21.97], [9.124, 6.002, 20.205], [8.132, 2.485, 23.73], [4.02, 9.495, 20.159], [0.442, 2.495, 23.789], [5.279, 9.496, 18.483], [2.541, 7.755, 19.615], [10.464, 2.724, 18.139], [4.963, 6.18, 17.912], [0.441, 9.498, 23.79], [6.84, 4.236, 23.357], [7.704, 7.639, 19.618], [9.223, 9.501, 20.032], [1.126, 10.28, 12.597], [10.365, 0.79, 15.017], [7.785, 0.46, 14.474], [8.088, 4.234, 21.772], [8.132, 9.481, 23.736], [5.367, 4.241, 21.967], [1.59, 7.746, 23.361], [0.117, 0.743, 21.973], [2.713, 0.739, 19.699], [2.838, 7.752, 21.774], [3.987, 2.467, 20.128], [10.284, 5.858, 16.411], [8.088, 0.733, 21.777], [5.367, 7.744, 21.969], [9.273, 2.454, 20.11], [8.508, 0.826, 16.275], [0.115, 7.746, 21.974], [4.252, 2.492, 22.256], [6.838, 7.736, 23.36], [5.866, 8.839, 14.569], [1.503, 2.131, 16.635], [1.588, 0.746, 23.364], [8.137, 5.98, 23.73], [9.503, 2.49, 22.259], [4.07, 4.149, 18.156], [5.691, 2.489, 23.784], [2.883, 9.497, 23.735], [6.853, 0.618, 17.685], [1.433, 5.988, 19.928], [7.858, 4.236, 19.768], [10.44, 5.975, 18.471], [10.361, 9.26, 18.164], [1.494, 2.327, 19.521], [6.634, 5.767, 19.38], [8.024, 0.739, 19.628], [2.839, 4.244, 21.771], [2.888, 5.996, 23.725], [2.886, 2.499, 23.733], [9.505, 5.99, 22.258], [6.362, 7.832, 17.981], [9.588, 0.775, 18.185], [3.955, 6.048, 19.931], [9.501, 9.493, 22.262], [6.837, 0.736, 23.361], [6.713, 9.564, 19.875], [5.695, 5.99, 23.781], [4.255, 5.993, 22.253], [1.344, 4.344, 18.004], [0.117, 4.241, 21.973], [3.412, 6.004, 16.541], [1.187, 7.594, 17.951], [1.593, 4.243, 23.359], [4.251, 9.493, 22.26], [5.69, 9.489, 23.788], [2.838, 0.75, 21.778], [0.015, 6.312, 13.842], [5.238, 2.369, 18.083], [8.981, 9.359, 16.441], [6.29, 1.687, 13.403], [1.59, 6.944, 15.717], [2.045, 4.9, 14.467], [9.141, 9.026, 13.096], [2.796, 3.945, 16.218], [0.384, 8.0, 12.399], [7.614, 6.359, 13.812], [1.232, 9.998, 16.845], [9.039, 4.647, 15.042], [6.21, 5.2, 16.473], [1.465, 9.599, 19.578], [9.205, 4.318, 18.327], [7.928, 8.454, 14.72], [6.791, 2.544, 19.483], [9.602, 0.541, 13.047], [4.034, 0.635, 18.117], [3.897, 8.003, 18.126]]}, "structure_after_r2SCAN": {"cell_angstrom": [10.5, 10.5, 29.0], "elements": "O O Si O O Si O O O O Si Si O Si O O Si Si Si O Si O O O Si Si O O O O Si Si O O O O Si O O O O O Si O Si Si O Si O O O O Si O O O O O O O O Si O Si Si Si O O Si O O O O O Hf O O O O O O Hf Hf Hf Hf O Hf Hf O O O O O O O Hf O Hf O O O O O O Hf O Hf Hf O O Hf O Hf O O O O O Hf Hf Hf O O Hf O O O Hf O O O Hf Hf O O Hf O O O O Hf Hf O O O Tm O Gd Gd O O Tm Gd O O Gd O O O Tm O Tm O O", "tags": "10011100110111100111001010010100011010000001010000110001011001111111010121122121211112211111222221211221122211222122111111112222111221221211222211111111111111111111", "positions_angstrom": [[1.4, 5.52, 11.732], [4.109, 6.675, 7.339], [1.584, 4.051, 7.862], [1.787, 8.354, 13.834], [5.382, 4.894, 13.716], [0.828, 4.879, 13.144], [2.352, 7.379, 5.586], [8.678, 5.124, 7.479], [3.433, 1.812, 10.04], [8.224, 3.839, 9.461], [1.629, 8.667, 6.306], [6.262, 5.91, 12.766], [3.735, 9.519, 12.645], [2.128, 8.31, 9.466], [9.306, 2.645, 16.188], [1.655, 8.47, 7.932], [7.398, 9.168, 8.395], [5.121, 8.712, 12.934], [1.298, 0.631, 15.552], [4.654, 2.335, 12.285], [3.836, 0.393, 6.164], [2.869, 3.189, 7.394], [5.241, 7.17, 12.457], [0.127, 3.354, 7.698], [2.433, 5.351, 10.465], [7.943, 5.652, 6.115], [7.91, 9.407, 5.295], [0.793, 8.373, 10.3], [6.96, 10.434, 7.475], [2.815, 6.829, 9.885], [5.672, 6.67, 7.759], [6.789, 10.482, 5.854], [5.194, 10.15, 5.614], [3.194, 9.546, 9.718], [6.189, 9.586, 12.069], [5.534, 3.272, 6.52], [2.26, 9.819, 13.277], [0.074, 8.82, 5.818], [6.182, 8.06, 8.454], [6.534, 6.389, 6.427], [7.602, 4.289, 5.243], [2.514, 9.981, 5.912], [3.943, 3.288, 6.164], [5.514, 0.312, 9.912], [9.007, 8.393, 6.021], [6.785, -0.012, 10.848], [3.984, 0.674, 7.769], [2.973, 6.073, 6.333], [8.116, 2.613, 7.146], [3.692, 1.853, 5.41], [7.124, 3.108, 14.463], [1.621, 4.429, 9.423], [9.042, 3.619, 7.993], [3.614, 4.779, 5.51], [7.008, 1.477, 5.21], [3.669, 4.423, 10.932], [8.846, 6.849, 5.468], [10.301, 3.639, 13.235], [6.759, 5.262, 11.328], [8.65, 8.45, 7.619], [5.913, 5.393, 8.727], [3.985, 0.426, 9.366], [4.78, 2.841, 15.454], [5.874, 4.012, 14.999], [4.348, 2.929, 10.837], [6.712, 4.462, 9.864], [2.507, 0.43, 14.462], [5.742, 3.178, 10.024], [7.038, 2.917, 5.98], [7.799, 9.643, 9.886], [1.665, 5.462, 7.084], [7.558, 1.118, 11.706], [0.489, 5.897, 23.425], [9.193, 7.488, 17.99], [2.702, 4.134, 19.322], [8.129, 7.638, 21.416], [5.409, 0.642, 21.612], [9.159, 5.904, 19.879], [8.174, 2.386, 23.371], [4.074, 9.394, 19.816], [0.484, 2.397, 23.43], [5.312, 9.372, 18.135], [2.587, 7.663, 19.289], [10.499, 2.643, 17.88], [4.991, 6.055, 17.628], [0.482, 9.399, 23.432], [6.882, 4.137, 22.998], [7.735, 7.537, 19.28], [9.265, 9.417, 19.711], [1.016, 10.273, 12.357], [10.363, 0.721, 14.781], [7.774, 0.312, 14.331], [8.129, 4.135, 21.413], [8.174, 9.383, 23.377], [5.408, 4.142, 21.608], [1.631, 7.648, 23.002], [0.159, 0.645, 21.614], [2.76, 0.626, 19.358], [2.879, 7.654, 21.416], [4.053, 2.34, 19.79], [10.341, 5.78, 16.174], [8.129, 0.634, 21.418], [5.408, 7.646, 21.61], [9.329, 2.374, 19.776], [8.591, 0.78, 16.035], [0.157, 7.647, 21.616], [4.293, 2.393, 21.897], [6.88, 7.638, 23.001], [5.661, 8.962, 14.439], [1.531, 2.007, 16.397], [1.629, 0.647, 23.006], [8.178, 5.882, 23.371], [9.545, 2.392, 21.9], [4.08, 4.03, 17.851], [5.732, 2.391, 23.425], [2.925, 9.399, 23.376], [6.908, 0.548, 17.384], [1.502, 5.88, 19.625], [7.892, 4.156, 19.434], [10.488, 5.885, 18.191], [10.39, 9.162, 17.863], [1.568, 2.232, 19.214], [6.678, 5.691, 19.087], [8.06, 0.642, 19.301], [2.88, 4.145, 21.412], [2.93, 5.897, 23.366], [2.927, 2.4, 23.374], [9.547, 5.891, 21.899], [6.4, 7.705, 17.623], [9.655, 0.691, 17.905], [4.008, 5.95, 19.59], [9.543, 9.394, 21.903], [6.878, 0.637, 23.003], [6.762, 9.452, 19.503], [5.736, 5.891, 23.422], [4.297, 5.894, 21.894], [1.374, 4.246, 17.707], [0.159, 4.142, 21.614], [3.508, 5.872, 16.233], [1.224, 7.506, 17.692], [1.634, 4.145, 23.0], [4.292, 9.395, 21.901], [5.732, 9.39, 23.429], [2.88, 0.651, 21.419], [-0.054, 6.165, 13.664], [5.278, 2.258, 17.805], [9.013, 9.294, 16.213], [5.907, 1.28, 13.585], [1.664, 6.872, 15.462], [2.02, 4.784, 14.246], [9.025, 9.022, 12.913], [2.812, 3.805, 15.939], [0.205, 7.888, 12.233], [7.514, 6.38, 13.72], [1.261, 9.865, 16.535], [9.008, 4.574, 14.853], [6.257, 4.876, 16.328], [1.524, 9.51, 19.26], [9.244, 4.246, 18.022], [7.81, 8.5, 14.542], [6.868, 2.451, 19.173], [9.496, 0.562, 12.81], [4.082, 0.505, 17.784], [3.935, 7.891, 17.806]]}, "notes_on_the_results": {"known_limit": "Where our DFT code holds a lanthanide's 4f shell in the core, it uses pslibrary's PAW files with an added f projector. That projector was set by agreement with VASP, so a repeat in VASP isn't wholly independent. "}, "run_times": ["melt and quench of 2 cells with the learned potential PET-MAD, 64 runs (164 atoms): 3,252 to 5,712 s each on 4 vCPUs (AMD EPYC, Intel Xeon).", "r²SCAN relaxation in VASP, 128 runs (164 atoms): 1,380 to 11,804 s each on 16 vCPUs (AMD EPYC, Intel Xeon).", "HSE06 single point in VASP, 4 runs (164 atoms): 1,364 to 2,276 s each on 16 vCPUs (AMD EPYC)."]}